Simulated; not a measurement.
{"formula": "SrLaCoMnO6", "space_group": "Cm", "property": "orbital make-up of the electronic states", "method": {"name": "r²SCAN+U (U = 2.3 eV on Co and 1.7 eV on Mn), with Löwdin's projections of the states", "program": "our DFT code", "known_error": "In our tests on eleven compounds of Cr to Ni, VASP's U, which acts on other orbitals than our DFT code's, gave the d states 1 to 9 points more of the valence edge, in one made the lowest empty state another band's, and moved the d states' centre up by up to 0.4 eV and the anion's p down by up to 0.6 in the five where those were compared, while another choice of orbitals often changes a share by 10 to 60% of itself."}, "notes": ["Our DFT code projects the states on free atoms' orbitals, made orthogonal by Löwdin's method, and our own script averages over energy, so counts and shares are approximate.", "A shell's centre is the mean energy of the middle 80% of its filled states, over all its element's atoms, and its marks are the means around their 10% and 90% points. Its count includes its share of the bonds, so a formally empty shell has one too.", "What a shell has below the lowest energy that is counted, as in the 2s bands of N, O and F, is left out, so its count can be short.", "Energies are from the valence-band top, and states are counted down to −12 eV. A shell may have gaps between its marks, so its centre is a mean and needn't be a level. Weight in a distant band can pull a mark far out, and the centre too.", "The U lowers the filled states of the shell that it acts on and raises the empty ones, so these figures depend on its size.", "The shares of the highest filled and the lowest empty state are means over any states that are degenerate with them. Those within 0.3 eV can differ, since a flatter band nearby can outweigh that state.", "The rest of the states lies in shells that aren't named, such as most elements' outer s, or in no orbital, as between the atoms. Most metals' empty p shells aren't projected on, so their neighbours' counts and shares take in part of that weight.", "The empty d shell of Sr is projected on for the shares, and not for the counts.", "The d shells of Sr and La are wide enough to take in part of the neighbours' states, so their weight in the filled states can be too high.", "The f shell of La is empty in the free atom, so its count is mixed in from other states, and its weight in the filled states depends much on the projection.", "The remaining notes are on the crystal's structure and ground state.", "In our tests on oxides, the gap in r²SCAN with a U missed measured ones by 0.5 eV on average, and was about as often too wide as too narrow.", "r²SCAN+U can choose the wrong magnetic order, or give one to a crystal that really has none.", "With a U, an order of the d orbitals can distort a crystal far more than it really does."], "caution": "The crystal's structure or ground state is in some doubt; see the notes after the results.", "structure": {"cell": {"a": 9.308, "b": 5.502, "c": 5.547, "beta": 126.2}, "sites": [["Sr", "2a", 0, 0, 0], ["La", "2a", 0.4992, 0, 0.4943], ["Co", "2a", 0.2497, 0, 0.7506], ["Mn", "2a", 0.7498, 0, 0.2503], ["O", "2a", 0.0009, 0, 0.5443], ["O", "2a", 0.4989, 0, 0.9449], ["O", "4b", 0.2237, 0.2607, 0.4689], ["O", "4b", 0.2761, 0.2529, 0.0386]], "relaxed_in": "r²SCAN+U (U = 2.3 eV on Co and 1.7 eV on Mn)", "starting_structure": "a calculated one from the Alexandria database"}, "values": {"filled_shells": {"La 5d": {"electrons_per_atom": 1.1, "centre_eV": -2.85, "lower_mark_eV": -5.1, "upper_mark_eV": -1.1}, "La 4f": {"electrons_per_atom": 0.2, "centre_eV": -1.9, "lower_mark_eV": -4.4, "upper_mark_eV": -0.7}, "Co 3d": {"electrons_per_atom": 6.8, "centre_eV": -5.0, "lower_mark_eV": -7.0, "upper_mark_eV": -1.4}, "Mn 3d": {"electrons_per_atom": 4.8, "centre_eV": -3.9, "lower_mark_eV": -5.5, "upper_mark_eV": -1.0}, "O 2p": {"electrons_per_atom": 5.0, "centre_eV": -2.44, "lower_mark_eV": -5.1, "upper_mark_eV": -0.6}}, "shares_within_0.3_eV_of_the_valence_band_top_percent": {"O 2p": 82, "Co 3d": 11, "Mn 3d": 2, "the rest": 3}, "shares_within_0.3_eV_of_the_conduction_band_bottom_percent": {"Co 3d": 77, "O 2p": 15, "Mn 3d": 5, "La 5d": 1, "the rest": 1}, "shares_of_the_highest_filled_state_percent": {"O 2p": 85, "Co 3d": 13, "the rest": 2}, "shares_of_the_lowest_empty_state_percent": {"Co 3d": 70, "O 2p": 14, "Mn 3d": 13, "La 5d": 1, "the rest": 2}}, "ground_state": {"method": "r²SCAN+U", "program": "our DFT code", "energy_above_hull_meV_per_atom": 0, "magnetic_order": "antiferromagnetic", "kind_of_order_is_decided_in_this_method": false}, "notes_on_the_results": {"notes": ["The remaining notes are on the crystal's structure and ground state.", "The crystal's relaxation began in space group F-43m with 10 atoms in the primitive cell, and didn't keep that symmetry.", "The electrons with a U may settle in several states, and this is the lowest that a search found in this cell."]}, "run_times": {"this_property": ["Our DFT code, r²SCAN+U single point with density of states, 2 runs (40 atoms, 75 k-points, 400-point k-mesh for the density of states, spin-polarised): 9.8 to 11 min each on 16 vCPUs (AMD EPYC).", "Of these, the runs added for the analysis of the shells (methods run: r²SCAN+U) used 2.6 vCPU-hours.", "Of these, the runs added for the analysis of the band edges (methods run: r²SCAN+U) used 3.0 vCPU-hours.", "A calculation may also rest on runs that weren't added for it."]}}